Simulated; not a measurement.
{"formula": "MnRh2Pt3", "space_group": "C2/c", "property": "plasma frequency and Fermi velocity", "method": {"name": "r²SCAN", "program": "The DFT code and BoltzTraP2 26.3.1", "known_error": "In our tests on 28 metals, its plasma frequencies missed the measured ones by 13% in the median and were mostly too high, most of all in the magnets Fe and FeSn, at 1.7 and 2.6 times the measured."}, "notes": ["These are the figures of the magnetic order that is given, and can change much with that order.", "The remaining notes are on the crystal's structure and ground state.", "r²SCAN can give a metal moments that are too large, or that the real one lacks, and can choose the wrong order."], "caution": "Some of these results are doubtful; see the notes after them.", "values": {"plasma_frequency_eV": null, "rms_fermi_velocity_1e5_m_per_s": null, "resistivity_times_mean_free_path_1e-16_ohm_m2": null}, "structure": {"cell": {"a": 13.436, "b": 5.464, "c": 4.761, "beta": 90.5}, "sites": [["Mn", "4e", 0, 0.1325, 0.25], ["Rh", "8f", 0.166, 0.379, 0.0787], ["Pt", "4e", 0, 0.6328, 0.25], ["Pt", "8f", 0.1641, 0.1241, 0.5837]], "relaxed_in": "r²SCAN", "starting_structure": "a calculated one from the Alexandria database"}, "ground_state": {"method": "r²SCAN", "program": "dft", "energy_above_hull_meV_per_atom": 60, "magnetic_order": "antiferromagnetic"}, "notes_on_the_results": {"notes": ["The sums over the Fermi surface are at 300 K, without spin–orbit coupling. The plasma frequency is Drude's, unscreened. All electrons are taken to have one mean free path λ, which isn't calculated. Correlations that make electrons heavier are left out. The figures below failed a check, so they are only a guide, and aren't given as values.", "The plasma frequency is 3.58 eV along b, 3.47 at 8° from c and 2.42 at 8° from the normal to the bc plane, with a root mean square of 3.20. The root-mean-square velocity is 2.31 × 10⁵ m/s. On their own k-mesh, these sums have 1.07 states per eV and atom at the Fermi level.", "The resistivity times λ is 10.6 × 10⁻¹⁶ Ω m² along b, 11.3 at 12° from c and 18.4 at 12° from the normal to the bc plane, with a harmonic mean of 12.6.", "These figures aren't settled: between the two densest k-meshes that were used, the lowest, the middle and the highest plasma frequency differ by 0.11, 0.22 and 0.26 eV, and their root mean square by 6%.", "These figures fail our check of the slopes at some points, where the interpolated ones are about 8% too shallow."]}, "run_times": {"this_property": ["r²SCAN single point with band energies, 54 runs (24 atoms, 288 k-points, spin-polarised): from 2.2 min (bands at 160 k-points) to 11 min (bands at 236 k-points) on 16 vCPUs, summing to 3.9 h.", "BoltzTraP2, band interpolation and Boltzmann transport, 4 runs (24 atoms, 38 bands): from 4 s (122 irreducible k-points) to 32 s (2,476 irreducible k-points) on 4 vCPUs (AMD EPYC), summing to 48 s.", "BoltzTraP2, band interpolation and Boltzmann transport (24 atoms, 38 bands, 6,616 irreducible k-points): 1.8 min on 32 vCPUs (Intel Xeon).", "Together these used 63 vCPU-hours."]}}